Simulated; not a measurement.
{"series": "Core levels after adsorption of CoCp2 on Ru(0001)", "what_changes": "how the surface is ended", "about": "These values are gathered from the members' own records, and the series may have further members that aren't given here. A pair of members is compared in the methods that have both. The methods disagree on it if two put it in opposite orders, each by more than any stated margin, and it's otherwise too close to tell if one is within that margin. Signs are counted likewise. A percentage is null where the mean size is within the margin. Agreement between methods doesn't show that they're right.", "quantities": [{"quantity": "Co 2p3/2 binding energy from the Fermi level, in eV", "methods_and_checks": ["Plane-wave PAW DFT in VASP 6.6.1, as the difference of total energies with and without a core hole, corrected on a surface for the hole's periodic images. Each functional takes the same structure, which r²SCAN+rVV10 in our DFT code relaxed, mostly from a learned potential's proposal. Each element's binding energies are tied to one measured line, so the functionals' agreement on their size shows little, and it's their changes between members that test them. The runs have a frozen core, and on our test molecules r²SCAN's 2p shifts of Al, Si, P and S were on average 6 to 7% larger than all-electron PySCF's, by up to 0.6 eV, and some metals' were off by as large a share or more. A small shift whose initial- and final-state parts nearly cancel can be off by a larger one. A member with unlike atoms of an element gives the sort that its note names. Unless the quantity names an element, that atom can be of another element from one member to the next, as the one that binds comes first. Outside metals each face has its own zero, its vacuum level, so a change of binding energy between faces includes that of their potentials, and spectra wouldn't show it as it stands. Members can differ in their site and coverage, and their own records have the known errors."], "members": [{"member": "bare Ru(0001)", "note": "2p3/2 of Co in CoCp2, bonded to 10 C; its own record has a doubt; its sort is unchecked against measurements", "r²SCAN": 778.36, "RPBE": 778.31, "PBEsol": 778.32}, {"member": "Ru(0001), with a quarter layer of O in hcp hollows (2×2)", "note": "2p3/2 of Co in CoCp2, bonded to 10 C; its sort is unchecked against measurements", "r²SCAN": 779.52, "RPBE": 779.47, "PBEsol": 779.48}], "agreement": {"margin": 0.1, "all methods": {"on_each_member's_sign": {"agree": 2, "disagree": 0}, "on_each_pair's_order": {"agree": 1, "disagree": 0}}, "RPBE against r²SCAN": {"on_each_member's_sign": {"agree": 2, "disagree": 0}, "on_each_pair's_order": {"agree": 1, "disagree": 0}, "mean_difference": -0.05, "mean_absolute_difference_as_percent_of_the_mean_size": 0.0, "mean_absolute_difference_in_changes_between_members_as_percent_of_their_mean_size": 0.0}, "PBEsol against r²SCAN": {"on_each_member's_sign": {"agree": 2, "disagree": 0}, "on_each_pair's_order": {"agree": 1, "disagree": 0}, "mean_difference": -0.04, "mean_absolute_difference_as_percent_of_the_mean_size": 0.0, "mean_absolute_difference_in_changes_between_members_as_percent_of_their_mean_size": 0.0}}}, {"quantity": "C 1s binding energy from the Fermi level, in eV", "methods_and_checks": ["Plane-wave PAW DFT in VASP 6.6.1, as the difference of total energies with and without a core hole, corrected on a surface for the hole's periodic images. Each functional takes the same structure, which r²SCAN+rVV10 in our DFT code relaxed, mostly from a learned potential's proposal. Each element's binding energies are tied to one measured line, so the functionals' agreement on their size shows little, and it's their changes between members that test them. The runs have a frozen core, and on our test molecules r²SCAN's 2p shifts of Al, Si, P and S were on average 6 to 7% larger than all-electron PySCF's, by up to 0.6 eV, and some metals' were off by as large a share or more. A small shift whose initial- and final-state parts nearly cancel can be off by a larger one. A member with unlike atoms of an element gives the sort that its note names. Unless the quantity names an element, that atom can be of another element from one member to the next, as the one that binds comes first. Outside metals each face has its own zero, its vacuum level, so a change of binding energy between faces includes that of their potentials, and spectra wouldn't show it as it stands. Members can differ in their site and coverage, and their own records have the known errors."], "members": [{"member": "bare Ru(0001)", "note": "1s of C in CoCp2, bonded to H, 2 C and Co, and to Ru of the surface; its sort is unchecked against measurements", "r²SCAN": 284.68, "RPBE": 284.78, "PBEsol": 284.88}, {"member": "Ru(0001), with a quarter layer of O in hcp hollows (2×2)", "note": "1s of C in CoCp2, bonded to H, 2 C and Co, and to Ru of the surface; its sort is unchecked against measurements", "r²SCAN": 284.94, "RPBE": 284.9, "PBEsol": 285.02}], "agreement": {"margin": 0.1, "all methods": {"on_each_member's_sign": {"agree": 2, "disagree": 0}, "on_each_pair's_order": {"agree": 1, "disagree": 0}}, "RPBE against r²SCAN": {"on_each_member's_sign": {"agree": 2, "disagree": 0}, "on_each_pair's_order": {"agree": 1, "disagree": 0}, "mean_difference": 0.03, "mean_absolute_difference_as_percent_of_the_mean_size": 0.0, "mean_absolute_difference_in_changes_between_members_as_percent_of_their_mean_size": 53.8}, "PBEsol against r²SCAN": {"on_each_member's_sign": {"agree": 2, "disagree": 0}, "on_each_pair's_order": {"agree": 1, "disagree": 0}, "mean_difference": 0.14, "mean_absolute_difference_as_percent_of_the_mean_size": 0.0, "mean_absolute_difference_in_changes_between_members_as_percent_of_their_mean_size": 46.2}}}, {"quantity": "shift from the substrate's own line, of a surface atom that the species has changed, in eV", "methods_and_checks": ["Plane-wave PAW DFT in VASP 6.6.1, as the difference of total energies with and without a core hole, corrected on a surface for the hole's periodic images. Each functional takes the same structure, which r²SCAN+rVV10 in our DFT code relaxed, mostly from a learned potential's proposal. Each element's binding energies are tied to one measured line, so the functionals' agreement on their size shows little, and it's their changes between members that test them. The runs have a frozen core, and on our test molecules r²SCAN's 2p shifts of Al, Si, P and S were on average 6 to 7% larger than all-electron PySCF's, by up to 0.6 eV, and some metals' were off by as large a share or more. A small shift whose initial- and final-state parts nearly cancel can be off by a larger one. A member with unlike atoms of an element gives the sort that its note names. Unless the quantity names an element, that atom can be of another element from one member to the next, as the one that binds comes first. Outside metals each face has its own zero, its vacuum level, so a change of binding energy between faces includes that of their potentials, and spectra wouldn't show it as it stands. Members can differ in their site and coverage, and their own records have the known errors."], "members": [{"member": "bare Ru(0001)", "note": "3d5/2 of surface Ru bonded to 9 Ru, and to C of the species; its sort is unchecked against measurements", "r²SCAN": -0.37, "RPBE": -0.36, "PBEsol": -0.33}, {"member": "Ru(0001), with a quarter layer of O in hcp hollows (2×2)", "note": "3d5/2 of surface Ru bonded to H and 9 Ru, and to C of the species; its sort is unchecked against measurements", "r²SCAN": -0.36, "RPBE": -0.34, "PBEsol": -0.32}], "agreement": {"margin": 0.1, "all methods": {"on_each_member's_sign": {"agree": 2, "disagree": 0}, "on_each_pair's_order": {"agree": 0, "disagree": 0, "too_close_to_tell": 1}}, "RPBE against r²SCAN": {"on_each_member's_sign": {"agree": 2, "disagree": 0}, "on_each_pair's_order": {"agree": 0, "disagree": 0, "too_close_to_tell": 1}, "mean_difference": 0.015, "mean_absolute_difference_as_percent_of_the_mean_size": 4.1, "mean_absolute_difference_in_changes_between_members_as_percent_of_their_mean_size": null}, "PBEsol against r²SCAN": {"on_each_member's_sign": {"agree": 2, "disagree": 0}, "on_each_pair's_order": {"agree": 0, "disagree": 0, "too_close_to_tell": 1}, "mean_difference": 0.04, "mean_absolute_difference_as_percent_of_the_mean_size": 11.0, "mean_absolute_difference_in_changes_between_members_as_percent_of_their_mean_size": null}}}]}